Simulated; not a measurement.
{"material": "amorphous Si₅₈Y₃₇Al₅ oxynitride with 44% N", "nominal_atomic_percent": {"Al": 2.03, "N": 26.17, "O": 33.3, "Si": 23.51, "Y": 15.0}, "how_its_cells_were_made": "The learned potential PET-MAD-S 1.6 cooled 6 melts of about 99 atoms (starting temperature 3800 to 4300 K) at 84 to 94 K/ps, with its pressure corrected to DFT's, to 45% of their starting temperature, and then to 300 K in a few ps. VASP, in r²SCAN+rVV10 without spin, then relaxed each glass's atoms and volume at 0 K. Springs kept the hot anions from pairing. So fast a quench leaves more disorder than a real glass has, and the composition may really crystallise or unmix.", "cells": 6, "density": {"method": "The volume that VASP's r²SCAN+rVV10 gave after the learned potential's quench.", "known_error": "It was 4% from the measured density (root mean square) in 45 oxide glasses and dense films.", "g_per_cm3": 3.9}, "thermal_conductivity": {"method": "Calculated by the harmonic theory of Allen and Feldman, in r²SCAN+rVV10 without spin, by our plane-wave PAW DFT code. That relaxed each cell's atoms again at its volume, to 0.003 eV/Å, and found its force constants by perturbation theory, at 500 eV and Γ. They were interpolated to 4×4×4 wavevectors, with the long-ranged forces of the Born charges. A mode's diffusivity sums its couplings to the others by the heat flux, and we gave that sum's delta function a Gaussian's standard deviation of 1.4 to 1.5 meV, which is four spacings of the lower half of the modes. The modes have Bose–Einstein statistics, and the structure is frozen at every temperature. Anharmonicity, the long free paths of sound waves, any electrons' heat and a film's interfaces are left out.", "known_error": "It usually reads low, and it failed its check on films. For about 55 bulk oxide glasses at room temperature, it gave a median 0.8 of the measured value, and 0.65 to 1.1 for eight in ten. About a quarter of those were measured as diffusivities, which we multiplied by our own heat capacities. For 19 oxide and nitride films the median was 0.8 too, but that range was 0.5 to 1.6, and it predicted the changes between one laboratory's films no better than assuming none. In–Zn and In–Ga–Zn oxides read 0.45 to 0.75, and no oxide of Hf or Zr could be checked. Other temperatures are nearly unchecked, and the cold values can be much lower still, as Si₃N₄'s was at 100 K.", "numerical_tests": "In tests on three to fourteen oxide cells each, other k-points, a higher cutoff or HSE06 moved the value at 300 K by under 2%. Twice the atoms moved Al₂O₃'s by 2%, and SiO₂'s by −1 ± 8%. VASP's force constants, with our own sum, agreed within 3% in two cells.", "cautions": ["Some of these results are doubtful; see the notes after them."], "at_300_k_w_per_m_k": 0.854, "its_standard_error_over_the_cells": 0.02, "by_cell_at_300_k_w_per_m_k": {"1": 0.908, "2": 0.873, "3": 0.884, "4": 0.805, "5": 0.854, "6": 0.798}, "thermal_diffusivity_at_300_k_mm2_per_s": 0.399, "by_temperature_w_per_m_k": {"100 K": 0.402, "150 K": 0.572, "200 K": 0.696, "250 K": 0.786, "300 K": 0.854, "400 K": 0.944, "500 K": 0.998, "600 K": 1.03}, "notes_on_the_results": {"cautions": ["In cell 2, some interpolated modes away from Γ are imaginary, and are left out."]}}, "minimum_thermal_conductivity": {"method": "Cahill and Pohl's formula, for comparison, with the speeds of sound from Voigt's averages of VASP's r²SCAN+rVV10 elastic constants. For those a learned potential proposed how the ions follow a strain.", "known_error": "For about 75 oxides and nitrides, the value at 300 K was a median 1.0 times the measured one, and 0.7 to 1.6 for eight in ten. Such cells' Young's moduli average about a fifth under the measured ones, so the speeds are probably a tenth low.", "longitudinal_and_transverse_speeds_km_per_s": [6.62, 3.62], "at_300_k_w_per_m_k": 1.2, "at_high_temperature_w_per_m_k": 1.4}, "thermodynamics": {"method": "Our harmonic sums over the same r²SCAN+rVV10 modes of our DFT code, at constant volume.", "known_error": "They weren't checked against measurements. They leave out anharmonicity, expansion, the glass transition and the configurational entropy.", "heat_capacity_j_per_g_k": {"100 K": 0.197, "150 K": 0.311, "200 K": 0.407, "250 K": 0.485, "300 K": 0.549, "400 K": 0.639, "500 K": 0.697, "600 K": 0.735}, "vibrational_entropy_at_300_k_j_per_k_and_mole_of_atoms": 15.4, "zero_point_energy_mev_per_atom": 90.6}, "vibrations": {"method": "Our sums over the same harmonic r²SCAN+rVV10 modes and Allen–Feldman diffusivities of our DFT code, with the cells pooled. A participation ratio is 1 where all atoms share a mode's energy equally.", "known_error": "They weren't checked against measurements. In four cells of various glasses, VASP's wavenumbers agreed within about 5 cm⁻¹ (root mean square). So small a cell describes the lowest band poorly, and overstates a localised mode's participation ratio.", "columns": ["per cent of the modes", "their mean diffusivity in mm²/s", "per cent of the conductivity at 300 K", "their mean participation ratio at Γ", "per cent of the infrared intensity at Γ, by the Born charges of every cell"], "by_wavenumber_per_cm": {"0 to 100": [5.3, 0.791, 16.2, 0.18, 0.9], "100 to 200": [14.6, 0.497, 26.8, 0.28, 4.0], "200 to 300": [13.5, 0.412, 19.1, 0.43, 5.8], "300 to 400": [12.8, 0.367, 14.4, 0.43, 6.4], "400 to 500": [12.1, 0.335, 10.8, 0.41, 10.4], "500 to 600": [9.5, 0.286, 6.1, 0.35, 9.7], "600 to 700": [6.3, 0.208, 2.4, 0.24, 7.3], "700 to 800": [5.6, 0.14, 1.1, 0.18, 9.7], "800 to 900": [6.7, 0.152, 1.1, 0.16, 17.9], "900 to 1000": [7.4, 0.202, 1.3, 0.17, 16.1], "1000 to 1100": [4.6, 0.209, 0.6, 0.11, 8.6], "1100 to 1200": [1.3, 0.099, 0.1, 0.04, 2.2], "1200 to 1300": [0.2, 0.07, 0.0, 0.02, 0.7], "1300 to 1400": [0.1, 0.061, 0.0, 0.02, 0.3]}}, "dielectric_response": {"method": "Perturbation theory in r²SCAN+rVV10 by our DFT code, on a shifted 2×2×2 mesh, with the ions' part from the harmonic modes at Γ. One soft mode can dominate that part in a cell, so these are medians over every cell.", "known_error": "These weren't themselves checked against measurements. In 356 oxide cells both constants were a median 2% above those of a method in VASP, whose static constant erred by about 25% against measured oxides. That one was 1.6 to 1.8 times too high for five of nine films with much La or Zr, and only 0.4 to 0.6 of the four highest measured constants, those of Nb₂O₅, SrTa₂O₆, LaLuO₃ and a bismuth borate.", "electronic_dielectric_constant": 3.77, "static_dielectric_constant": 13.0, "mean_born_charges_e": {"Al": 2.72, "N": -2.47, "O": -2.12, "Si": 3.16, "Y": 3.71}}, "run_times": ["r²SCAN+rVV10 relaxation, perturbation theory with a field and Allen–Feldman sums in our DFT code, 6 runs (96 to 101 atoms): 391 to 512 s each on 16 vCPUs (AMD EPYC)."]}